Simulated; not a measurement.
{"series": "Splitting the dimer of MH2(OH), in the gas", "what_changes": "the central atom, M", "about": "These values are gathered from the members' own records, and the series may have further members that aren't given here. A pair of members is compared in the methods that have both. The methods disagree on it if two put it in opposite orders, each by more than any stated margin, and it's otherwise too close to tell if one is within that margin. Signs are counted likewise. A percentage is null where the mean size is within the margin. Agreement between methods doesn't show that they're right.", "quantities": [{"quantity": "the reaction's enthalpy at 298 K, in kJ/mol", "methods_and_checks": ["Single points, in Gaussian bases, on PBE0-D3(BJ) structures, with shared vibrational and spin–orbit terms. CCSD(T) is in a triple-zeta basis, with MP2's correction to quadruple zeta. A member may never have been made. The check that follows covers only the members that are marked as within it. On 20 measured enthalpies of splitting dimers (halides of Li, Na, K, Al, Ga, In, Sn and Fe, and Al2Me6), ωB97M-V is off by a mean of 5 kJ/mol (3.1%), and passes the marks that were set beforehand."], "members": [{"member": "BH2(OH)", "note": "The dimer is bridged by 2 OH.", "ωB97M-V": 29.5, "PBE0-D3(BJ)": 38.7, "r²SCAN-D4": 33.8, "ωB97M(2)": 28.1, "CCSD(T)": 28.6}, {"member": "AlH2(OH)", "note": "The dimer is bridged by 2 OH.", "ωB97M-V": 229.7, "PBE0-D3(BJ)": 232.0, "r²SCAN-D4": 237.1, "ωB97M(2)": 228.0, "CCSD(T)": 234.1}, {"member": "GaH2(OH)", "note": "The dimer is bridged by 2 OH.", "ωB97M-V": 177.4, "PBE0-D3(BJ)": 174.3, "r²SCAN-D4": 182.2, "ωB97M(2)": 178.6, "CCSD(T)": 181.7}, {"member": "InH2(OH)", "note": "The dimer is bridged by 2 OH.", "ωB97M-V": 202.4, "PBE0-D3(BJ)": 193.6, "r²SCAN-D4": 203.1, "ωB97M(2)": 203.5, "CCSD(T)": 203.5}], "agreement": {"margin": 4.0, "all methods": {"on_each_member's_sign": {"agree": 4, "disagree": 0}, "on_each_pair's_order": {"agree": 6, "disagree": 0}}, "PBE0-D3(BJ) against ωB97M-V": {"on_each_member's_sign": {"agree": 4, "disagree": 0}, "on_each_pair's_order": {"agree": 6, "disagree": 0}, "mean_difference": -0.1, "mean_absolute_difference_as_percent_of_the_mean_size": 3.7, "mean_absolute_difference_in_changes_between_members_as_percent_of_their_mean_size": 9.5}, "r²SCAN-D4 against ωB97M-V": {"on_each_member's_sign": {"agree": 4, "disagree": 0}, "on_each_pair's_order": {"agree": 6, "disagree": 0}, "mean_difference": 4.3, "mean_absolute_difference_as_percent_of_the_mean_size": 2.7, "mean_absolute_difference_in_changes_between_members_as_percent_of_their_mean_size": 3.3}, "ωB97M(2) against ωB97M-V": {"on_each_member's_sign": {"agree": 4, "disagree": 0}, "on_each_pair's_order": {"agree": 6, "disagree": 0}, "mean_difference": -0.2, "mean_absolute_difference_as_percent_of_the_mean_size": 0.8, "mean_absolute_difference_in_changes_between_members_as_percent_of_their_mean_size": 1.8}, "CCSD(T) against ωB97M-V": {"on_each_member's_sign": {"agree": 4, "disagree": 0}, "on_each_pair's_order": {"agree": 6, "disagree": 0}, "mean_difference": 2.22, "mean_absolute_difference_as_percent_of_the_mean_size": 1.7, "mean_absolute_difference_in_changes_between_members_as_percent_of_their_mean_size": 3.1}}}]}